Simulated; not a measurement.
{"formula": "NiRuAs", "space_group": "P2_1/m", "property": "Mössbauer parameters", "of": {"nucleus": "99Ru"}, "method": {"name": "r²SCAN", "program": "dft", "known_error": "In our tests its isomer shifts missed 11 measured ones by 0.06 mm/s on average, of a range of 1.9."}, "notes": ["The parameters are for atoms at rest. Velocities are for the γ ray of 89.4 keV. The coupling is eQVzz, for the excited level's tabulated quadrupole moment Q of +231 mb (Stone, IAEA, INDC(NDS)-0833, 2021). A site's number counts its element's sites in the structure's order.", "The isomer shift is against Ru metal, from the density at the nucleus by a straight line that is fitted to the measured shifts of 11 sites. Four of those are complex ions, which we calculated in salts of our own choice. We haven't compared this nucleus's calculated couplings with measured ones.", "Where the asymmetry is near 1, the signs and Vzz's axis say little.", "The line was fitted to shifts from −0.84 to +1.06 mm/s, so one outside that range may be further off."], "values": {"sites": {"Ru1": {"isomer_shift_mm_per_s": -0.81, "quadrupole_coupling_mm_per_s": 0.37, "Vzz_1e21_V_per_m2": 4.79, "asymmetry": 0.87, "Vzz_axis": "at 67° to its shortest bond (to As)"}, "Ru2": {"isomer_shift_mm_per_s": -0.87, "quadrupole_coupling_mm_per_s": 0.26, "Vzz_1e21_V_per_m2": 3.38, "asymmetry": 0.14, "Vzz_axis": "at 54° to its shortest bond (to As)"}, "Ru3": {"isomer_shift_mm_per_s": -0.82, "quadrupole_coupling_mm_per_s": -0.42, "Vzz_1e21_V_per_m2": -5.4, "asymmetry": 0.75, "Vzz_axis": "at 12° to its shortest bond (to As)"}}, "mean_isomer_shift_mm_per_s": -0.83}, "structure": {"cell": {"a": 5.932, "b": 3.746, "c": 10.449, "beta": 90.7}, "sites": [["Ni", "2e", 0.0033, 0.25, 0.0849], ["Ni", "2e", 0.3716, 0.25, 0.2082], ["Ni", "2e", 0.8604, 0.25, 0.4573], ["Ru", "2e", 0.3474, 0.25, 0.9012], ["Ru", "2e", 0.4716, 0.25, 0.6192], ["Ru", "2e", 0.9585, 0.25, 0.7171], ["As", "2e", 0.2483, 0.25, 0.4183], ["As", "2e", 0.7491, 0.25, 0.2493], ["As", "2e", 0.7495, 0.25, 0.9178]], "relaxed_in": "r²SCAN", "starting_structure": "a calculated one from the Alexandria database"}, "ground_state": {"method": "r²SCAN", "program": "dft", "energy_above_hull_meV_per_atom": 64, "magnetic_order": "none"}, "notes_on_the_results": {"notes": ["By Löwdin's projections, Ru1's d orbitals hold 7.56 electrons, and dxy + dx²−y² − (dxz + dyz)/2 − dz² is +0.09, with z along the axis of Vzz; Ru2's d orbitals hold 7.55 electrons, and dxy + dx²−y² − (dxz + dyz)/2 − dz² is +0.11, with z along the axis of Vzz; Ru3's d orbitals hold 7.55 electrons, and dxy + dx²−y² − (dxz + dyz)/2 − dz² is −0.11, with z along the axis of Vzz. These counts move charge from anions to cations, so they compare only between sites with like neighbours, and to about 0.03 electron. A positive imbalance makes Vzz more positive, but uneven p orbitals, which aren't counted, often outweigh it."]}, "run_times": {"this_property": ["r²SCAN single point with electric field gradients, 2 runs (18 atoms): 76 s (392 k-points) and 1.7 min (792 k-points) on 16 vCPUs (Intel Xeon).", "r²SCAN single point (18 atoms, 392 k-points): 82 s on 16 vCPUs (Intel Xeon).", "Together these used 70 vCPU-minutes."]}}